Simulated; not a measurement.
{"formula": "SnNb2O6", "space_group": "C2/c", "property": "surface energy and band edges", "of": {"face": "(1 0 0)", "termination": "half a plane of Sn, with O at 1.25 Å beneath it as cut"}, "method": {"name": "r²SCAN on a slab, with HSE06 for the band edges that are marked so", "program": "dft", "known_error": "In our tests on ten faces, ionisation energies were on average 0.4 eV off in HSE06 and 0.8 in r²SCAN, and up to 1.1 and 1.7 too low (MgO), and seven faces' affinities 0.3 and 0.4 eV off on average, and up to 0.9 and 1.2; the surface energy is untested."}, "notes": ["The cut leaves half of one plane on each side, and a face that ends in a whole plane can have very different values.", "The cut breaks 14.6 Sn–O (2.16 to 2.37 Å) bonds per nm², for the two new faces together.", "The slab is bare and stoichiometric. A learned potential (PET-OMat) chose its cut and starting positions, from which r²SCAN relaxed it, with its middle held. A reconstruction may have been missed.", "The values leave out spin–orbit coupling.", "The remaining notes are on the crystal's structure and ground state.", "The gap in r²SCAN is typically 20 to 30% too narrow, by our tests."], "values": {"surface_energy_J_per_m2": 0.43, "ionisation_energy_eV": 5.25, "electron_affinity_eV": 3.32, "ionisation_energy_hse06_eV": 5.5, "electron_affinity_hse06_eV": 3.0, "gap_at_face_eV": 1.93, "tensile_surface_stress_averaged_over_directions_N_per_m": -0.2, "outer_atoms_move_out_from_slab_middle_A": {"Sn": -0.47}}, "structure": {"cell": {"a": 17.168, "b": 4.892, "c": 5.586, "beta": 91.39}, "sites": [["Sn", "4e", 0, 0.2273, 0.25], ["Nb", "8f", 0.1699, 0.2407, 0.6749], ["O", "8f", 0.0729, 0.0804, 0.5929], ["O", "8f", 0.1435, 0.4602, 0.9269], ["O", "8f", 0.2191, 0.0609, 0.3508]], "relaxed_in": "r²SCAN", "starting_structure": "a measured one from the Crystallography Open Database", "slab": {"atoms": 54, "thickness_A": 25.7, "surface_cell": {"a": 4.89, "b": 5.59, "gamma": 90.0}}}, "ground_state": {"method": "r²SCAN", "program": "dft", "energy_above_hull_meV_per_atom": 0, "magnetic_order": "none"}, "run_times": {"this_property": ["The learned potential PET-OMat, first guess at the structure, which DFT may not use (18 atoms): 13 s on 4 vCPUs (AMD EPYC).", "The learned potential PET-OMat, screening and relaxations of candidate slabs, 3 runs (at most 128 atoms): from 2.2 min (1 face) to 7.3 min (15 faces) on 16 vCPUs (Intel Xeon), summing to 13 min.", "r²SCAN relaxation in a fixed cell, 6 runs (cell with vacuum): from 59 s (36 atoms, 12 k-points, 5 steps) to 10 min (90 atoms, 6 k-points, 7 steps) on 16 vCPUs, summing to 21 min.", "r²SCAN single point, 8 runs (cell with vacuum): from 11 s (36 atoms, 9 k-points) to 81 s (90 atoms, 12 k-points) on 16 vCPUs, summing to 5.1 min.", "r²SCAN single point, 4 runs: from 9 s (18 atoms, 60 k-points) to 16 s (36 atoms, 6 k-points, cell with vacuum) on 4 vCPUs (AMD EPYC), summing to 46 s.", "r²SCAN single point with band energies, 3 runs (cell with vacuum): from 74 s (54 atoms, 15 k-points, bands at 29 k-points) to 6.6 min (90 atoms, 12 k-points, bands at 29 k-points) on 16 vCPUs, summing to 10 min.", "r²SCAN single point with band energies (18 atoms, 36 k-points, bands at 1 k-point): 5 s on 4 vCPUs (AMD EPYC).", "HSE06 single point with band energies (18 atoms, 36 k-points, bands at 3 k-points): 85 s on 16 vCPUs (AMD EPYC).", "HSE06 single point, 3 runs (cell with vacuum): from 4.7 min (36 atoms, 9 k-points) to 22 min (54 atoms, 6 k-points) on 16 vCPUs, summing to 38 min.", "Together these used 24 vCPU-hours.", "These runs were for 3 cuts of its faces together."]}}